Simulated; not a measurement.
{"formula": "Fe4Al13", "space_group": "C2/m", "property": "relaxed structure and ground state", "method": {"name": "r²SCAN", "program": "dft", "in_general": "The crystal is relaxed with density functional theory in a plane-wave PAW code, using r²SCAN, a meta-GGA functional, with spin. DFT starts from a learned potential's guess (PET-MAD or PET-OMat) where that lies near the starting structure, and from the starting structure too where the guess goes far. A few collinear magnetic orders are tried wherever a moment survives, and the relaxation keeps the starting symmetry unless such an order lowers it. All this is at 0 K, for perfectly ordered crystals, without zero-point energy, spin–orbit coupling, a Hubbard U or long-range dispersion forces.", "caveats": ["In our tests r²SCAN made most magnetic metals' net moments too large, a few by over half. A weak moment can be several times too large, and even a large one may not be real.", "r²SCAN puts the magnetic metals Cr, Fe and Co too low in energy beside many of their compounds, so one that has been made can seem unstable, most of all where that element is among its competing phases. In our tests, the formation energies of CoSb, Co₂P, Zr₂Co, HfCo₂, FeGe, FeSi and Cr₃Si lay about 0.1 to 0.2 eV per atom above measured ones, but those of Pt's alloys with Cr or Fe (CrPt₃, FePt, FePt₃ and Fe₃Pt) lay about as far below."]}, "notes": ["r²SCAN puts the magnetic metals Cr, Fe and Co too low in energy beside many of their compounds, so one that has been made can seem unstable, most of all where that element is among its competing phases. In our tests, the formation energies of CoSb, Co₂P, Zr₂Co, HfCo₂, FeGe, FeSi and Cr₃Si lay about 0.1 to 0.2 eV per atom above measured ones, but those of Pt's alloys with Cr or Fe (CrPt₃, FePt, FePt₃ and Fe₃Pt) lay about as far below.", "In our tests r²SCAN made most magnetic metals' net moments too large, a few by over half. A weak moment can be several times too large, and even a large one may not be real."], "values": {"volume_Å3_per_atom": 14.09, "density_g_per_cm3": 3.98, "formation_energy_eV_per_atom": -0.221, "cohesive_energy_eV_per_atom": 4.07, "band_gap_eV": 0.0, "magnetic_order": "antiferromagnetic", "net_spin_moment_μB_per_formula_unit": 0.0, "largest_atomic_spin_moment_μB": 0.97}, "structure": {"cell": {"a": 15.337, "b": 7.99, "c": 12.32, "beta": 107.78}, "sites": [["Fe", "4i", 0.0969, 0, 0.5146], ["Fe", "4i", 0.0981, 0, 0.8765], ["Fe", "4i", 0.4092, 0, 0.5122], ["Fe", "4i", 0.4153, 0, 0.118], ["Fe", "8j", 0.1805, 0.2946, 0.2228], ["Al", "2a", 0, 0, 0], ["Al", "4h", 0, 0.251, 0.5], ["Al", "4i", 0.0206, 0, 0.6707], ["Al", "4i", 0.1746, 0, 0.2185], ["Al", "4i", 0.1942, 0, 0.7279], ["Al", "4i", 0.2599, 0, 0.5436], ["Al", "4i", 0.263, 0, 0.9625], ["Al", "4i", 0.4148, 0, 0.7131], ["Al", "4i", 0.426, 0, 0.92], ["Al", "4i", 0.4341, 0, 0.3269], ["Al", "8j", 0.0074, 0.2338, 0.1693], ["Al", "8j", 0.1319, 0.2132, 0.3908], ["Al", "8j", 0.1377, 0.2183, 0.0224], ["Al", "8j", 0.1777, 0.2795, 0.8347], ["Al", "8j", 0.1854, 0.283, 0.611]], "relaxed_in": "r²SCAN", "starting_structure": "a calculated one from the Materials Project", "before_relaxation": {"space_group": "C2/m", "cell": {"a": 15.302, "b": 7.987, "c": 12.301, "beta": 107.75}, "sites": [["Fe", "4i", 0.0967, 0, 0.5145], ["Fe", "4i", 0.0979, 0, 0.8763], ["Fe", "4i", 0.4092, 0, 0.5121], ["Fe", "4i", 0.4154, 0, 0.118], ["Fe", "8j", 0.1806, 0.2944, 0.2231], ["Al", "2a", 0, 0, 0], ["Al", "4h", 0, 0.251, 0.5], ["Al", "4i", 0.0206, 0, 0.6709], ["Al", "4i", 0.1748, 0, 0.2184], ["Al", "4i", 0.1942, 0, 0.7283], ["Al", "4i", 0.2599, 0, 0.544], ["Al", "4i", 0.263, 0, 0.9627], ["Al", "4i", 0.4147, 0, 0.7135], ["Al", "4i", 0.426, 0, 0.9202], ["Al", "4i", 0.434, 0, 0.3266], ["Al", "8j", 0.0072, 0.2342, 0.1689], ["Al", "8j", 0.1318, 0.2133, 0.3906], ["Al", "8j", 0.1376, 0.2186, 0.0223], ["Al", "8j", 0.1778, 0.2797, 0.8352], ["Al", "8j", 0.1853, 0.2827, 0.6111]]}}, "notes_on_the_results": {"notes": ["Relaxed Fe₄Al₁₃: space group C2/m, 51 atoms in the primitive cell, 14.09 Å³ per atom, 3.98 g/cm³", "Neighbours: Fe1 and Fe3 have 10 Al at 2.41 to 2.75 Å and 1 Fe at 2.88 to 2.89 Å. Fe2 has 10 Al at 2.42 to 2.68 Å. Fe4 has 11 Al at 2.45 to 2.80 Å. Fe5 has 9 Al at 2.36 to 2.59 Å. Al1 has 2 Fe at 2.45 Å and 10 Al (4 at 2.69, 4 at 2.78 and 2 at 3.16 Å) [distorted cuboctahedron]. Al2 has 4 Fe (2 at 2.46 and 2 at 2.47 Å) and 8 Al (4 at 2.77, 2 at 2.85 and 2 at 2.87 Å). Al3 has 3 Fe (1 at 2.44, 1 at 2.45 and 1 at 2.54 Å) and 7 Al at 2.54 to 2.85 Å. Al4 has 2 Fe at 2.36 Å (176° apart) and 11 Al at 2.89 to 3.16 Å. Al5 and Al9 have 4 Fe at 2.46 to 2.68 Å and 7 Al at 2.50 to 2.76 Å. Al6 and Al7 have 2 Fe at 2.41 to 2.53 Å and 10 Al at 2.64 to 2.96 Å. Al8 has 4 Fe (1 at 2.45, 2 at 2.48 and 1 at 2.79 Å) and 7 Al at 2.50 to 2.64 Å. Al10 has 3 Fe (1 at 2.43, 1 at 2.50 and 1 at 2.61 Å) and 7 Al at 2.51 to 2.87 Å. Al11 has 3 Fe (1 at 2.42, 1 at 2.52 and 1 at 2.58 Å) and 9 Al at 2.64 to 3.08 Å. Al12, Al14 and Al15 have 3 Fe at 2.45 to 2.75 Å and 9 Al at 2.61 to 3.09 Å. Al13 has 3 Fe (1 at 2.43, 1 at 2.44 and 1 at 2.80 Å) and 9 Al at 2.61 to 3.08 Å.", "Formation energy: −0.221 eV per atom, from ferromagnetic bcc Fe (space group Im-3m) and fcc Al (space group Fm-3m).", "Magnetism: antiferromagnetic, with no net moment. Spins are parallel out to 4.01 Å, and opposed in all of the Fe4–Fe4 pairs at 4.45 Å and in none of the Fe3–Fe4 pairs at 4.53 Å. That leaves out the Fe atoms with smaller moments. The moments within atomic spheres, whose radii are about 0.4 of each atom's shortest bond and so grow with it, are Fe1 ±0.97, Fe2 ±0.25, Fe3 ±0.88, Fe4 ±0.67, Fe5 ±0.10, Al2 ±0.03 μB.", "This is the lowest state found from 26 collinear starts. On the structure relaxed from parallel spins, rougher runs with fewer k-points give the states these energies in meV per magnetic atom, by the share of pairs that are opposed: this order (none of Fe1–Fe1 at 2.87 Å, all of Fe4–Fe4 at 4.45 Å, all of Fe1–Fe3 at 4.79 Å and all of Fe3–Fe4 at 7.44 Å), −8.1; none of Fe1–Fe1 at 2.87 Å, all of Fe4–Fe4 at 4.45 Å, none of Fe1–Fe3 at 4.79 Å and all of Fe3–Fe4 at 7.44 Å, −2.5; parallel, 0; all of Fe1–Fe1 at 2.87 Å, all of Fe4–Fe4 at 4.45 Å, none of Fe1–Fe3 at 4.79 Å and none of Fe3–Fe4 at 7.44 Å (0.6 to 1.0 μB on Fe), +15.6. With each relaxed and with the full k-points, this state lies 6.4 meV per magnetic atom below parallel spins. The list leaves out further states, from +23 up. The atoms that count as magnetic here are half of the Fe.", "Band gap (r²SCAN): none, so it is a metal. The density of states at the Fermi level, averaged over about 0.1 eV, is 0.19 per eV per atom."]}, "run_times": {"this_calculation": ["The learned potential PET-OMat, first guess at the structure, which DFT may not use (51 atoms): 12 s on 4 vCPUs (AMD EPYC).", "r²SCAN single point, 13 runs: from 15 s (51 atoms, 64 k-points, light settings) to 4.7 min (51 atoms, 48 k-points, spin-polarised, light settings) on 16 vCPUs, summing to 21 min.", "r²SCAN relaxation, 3 runs (spin-polarised): from 1.7 min (51 atoms, 72 k-points, 5 steps) to 2.1 min (102 atoms, 36 k-points, 5 steps) on 16 vCPUs (AMD EPYC), summing to 5.8 min.", "r²SCAN single point, 2 runs (51 atoms, 64 k-points, spin-polarised, light settings): 4.6 to 7.7 min each on 32 vCPUs (AMD EPYC).", "r²SCAN single point, 18 runs (spin-polarised, light settings): from 2.5 min to 40 min (both of those: 51 atoms, 64 k-points) on 16 vCPUs, summing to 3.2 h.", "r²SCAN single point with band energies (102 atoms, 80 k-points, bands at 65 k-points, spin-polarised): 5.2 min on 16 vCPUs (AMD EPYC).", "Together these used 66 vCPU-hours."]}}